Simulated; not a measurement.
{"formula": "Ca5Sn2As6", "space_group": "Pbam", "property": "point defect", "of": {"defect": "interstitial H"}, "method": {"name": "HSE06 supercell at one k-point, with the atoms held where r²SCAN+rVV10 left them after a search in PBEsol, and corrected for its size", "program": "VASP 6.6.1, with our DFT code for the band gap and the permittivities, and pydefect 0.10.1 for the correction", "known_error": "Hydrogen's levels were 0.09 eV from measured ones on average in eight semiconductors."}, "notes": ["Charges from +1 to −1 were calculated, in a supercell of 78 atoms whose images lie 11.8 Å apart. There, at one mean-value k-point, away from Γ, VASP relaxed eleven defect structures with PBEsol, and then, with r²SCAN+rVV10, the best at each charge that the defect held. A relaxation stops, often at its first step in the second functional, once it is predicted to gain under 4 meV more in the first or 8 meV in the second, and that gain is counted. One that runs out of steps may have up to 50 meV left. The size correction (after Kumagai and Oba) uses a static permittivity of 18 to 21 by axis.", "VASP then ran HSE06 on three of the defect's structures and on the perfect cell, with the atoms held. Those are the states that were stable in r²SCAN or might become so, and the hybrid hasn't tested any other charge. The valence-band top is the perfect cell's highest level, moved by r²SCAN's step from its k-point to the true top, and the gap of 0.8 eV is HSE06's by our DFT code. These values leave out spin–orbit coupling, which hardly changes the ground state's gap.", "Only its likeliest places were calculated, so a lower one may have been missed. Only the nearest neighbours are listed, so longer bonds may be left out."], "caution": "Some of these results are doubtful; see the notes after them.", "structure": {"cell": {"a": 11.806, "b": 13.577, "c": 4.124}, "sites": [["Ca", "2a", 0, 0, 0], ["Ca", "4g", 0.1234, 0.2396, 0], ["Ca", "4g", 0.128, 0.5656, 0], ["Sn", "4h", 0.2141, 0.8927, 0.5], ["As", "4g", 0.1259, 0.7982, 0], ["As", "4h", 0.0674, 0.3877, 0.5], ["As", "4h", 0.1693, 0.0808, 0.5]], "relaxed_in": "r²SCAN+rVV10", "starting_structure": "a calculated one from the Materials Project"}, "values": {"host_band_gap_eV": 0.8, "stable_charges": [1, -1], "further_charges_may_be_stable": true, "transition_levels": [{"charges": "+1/-1", "above_valence_band_eV": 0.79, "below_conduction_band_eV": 0.01}]}, "ground_state": {"method": "r²SCAN+rVV10", "program": "our DFT code", "energy_above_hull_meV_per_atom": 0, "magnetic_order": "none"}, "notes_on_the_results": {"notes": ["As the Fermi level rises through the gap, the defect's charge goes from +1 to −1. (+1/−1) lies 0.79 eV above the valence-band top and 0.01 eV below the conduction-band bottom. It takes more than one electron at once, but there the charge 0 lies 0.01 eV higher by a hydrogen-like estimate, so near that a negative U isn't shown.", "Counting from the valence-band top, the study from r²SCAN+rVV10's energies, in the same gap, has (+1/−1) at 0.69 eV.", "At a charge of +1, it has 1 As at 1.56 Å. At a charge of −1, it has 1 As at 1.63 Å.", "The level (+1/−1) lies so near the conduction-band bottom that the charge −1 may not be stable.", "The remaining notes are on the crystal's structure and ground state.", "At its size, the gap in r²SCAN+rVV10 is typically 20 to 40% too narrow, by our tests, and can be under half the real one."]}, "run_times": {"this_property": ["Our DFT code, r²SCAN single point (26 atoms, 20 k-points): 49 s on 4 vCPUs (AMD EPYC).", "Our DFT code, r²SCAN single point (26 atoms, 72 k-points): 22 s on 16 vCPUs (AMD EPYC).", "Our DFT code, r²SCAN single point with band energies, 2 runs (26 atoms, 40 k-points): 20 s (bands at 21 k-points) and 45 s (bands at 75 k-points) on 16 vCPUs (AMD EPYC).", "Our DFT code, HSE06 single point with band energies (26 atoms, 24 k-points, bands at 7 k-points): 7.2 min on 32 vCPUs (AMD EPYC).", "Our DFT code, r²SCAN single point with band energies (26 atoms, 32 k-points, bands at 4 k-points): 47 s on 4 vCPUs (AMD EPYC).", "Our DFT code, r²SCAN DFPT Γ-point phonons, permittivity and Born charges with their ground state (26 atoms, 72 k-points, further k-points of its own for the field's response): 9.7 min on 16 vCPUs (AMD EPYC).", "pydefect, finite-size charge corrections, 17 runs: 2 to 5 s each on 4 vCPUs, summing to 47 s.", "Its runs, timed or not, include those on the perfect crystal, and the semilocal search for the defect's structures."]}}